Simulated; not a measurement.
{"formula": "NaYP2O7", "space_group": "P2_1", "property": "lattice thermal conductivity", "of": {"temperature_K": 300}, "method": {"name": "the phonons' Boltzmann equation with three-phonon, four-phonon and isotope scattering, and wave-like tunnelling between branches, on forces from r²SCAN", "program": "The DFT code, and phono3py 4.13, with our own scripts for the force constants, the four-phonon rates and the isotopes' scattering", "known_error": "In our test of r²SCAN near 300 K on 44 crystals that are bonded in three dimensions, it lay typically 13% above single crystals' measured values and 50% above polycrystals', and one in ten was off by a factor of 2. Our first tests had four-phonon rates from the quartic constants alone. With this record's method, on r²SCAN's or r²SCAN+rVV10's forces from the DFT code, 68 crystals' conductivities near 300 K lay a median of 12% above their measured values, and missed them by a factor of 1.3 on average. Most of those have no molecular ion."}, "notes": ["The conductivity is a mean over directions, for the perfect lattice as it is at 0 K, whether or not that survives to this temperature.", "The force constants were fitted to the forces in 142 randomly displaced supercells, with Born charges found by perturbation theory with r²SCAN.", "The strongest bonds set the cubic forces' share, which says little of a loosely held atom.", "The carriers' medians are weighted by the heat that each mode carries, and that of the free path needn't be the product of the other two. These medians follow whichever modes still carry the heat, so more scattering can raise them.", "Branches are counted from the lowest at each wavevector.", "The phonons' mesh has 315 wavevectors, and a listed mode's share of the heat is that of all its equivalent wavevectors together. The modes nearest Γ also stand for the longer waves that the mesh misses, so their shares, and those of the lowest frequencies, depend on the mesh.", "Tunnelling between branches is in the conductivity, and is left out of the shares of the heat and of the medians.", "An element's sites are numbered in the order in which the structure lists them.", "Wavevectors q are in the reciprocal axes of the conventional cell.", "The remaining notes are on the crystal's structure and ground state.", "The gap in r²SCAN is typically 20 to 30% too narrow, by our tests."], "values": {"conductivity_W_per_m_K": 1.3, "conductivity_by_axis_W_per_m_K": {"a": 1.5, "b": 1.3, "c": 1.1}, "principal_conductivities_W_per_m_K": [1.0, 1.3, 1.5], "isotopically_pure_conductivity_W_per_m_K": 1.3, "conductivity_in_100_nm_grains_W_per_m_K": 1.2, "conductivity_by_axis_within_one_100_nm_grain_W_per_m_K": {"a": 1.4, "b": 1.2, "c": 1.1}, "frequency_below_which_heat_is_carried_in_100_nm_grains_cm-1": {"50%": 69, "90%": 383}, "percent_of_heat_by_the_lowest_three_branches_in_100_nm_grains": 53, "lattice_thermal_diffusivity_mm2_per_s": 0.64, "isochoric_heat_capacity_MJ_per_m3_K": 2.0, "heat_carriers": {"median_free_path_nm": null, "median_speed_km_per_s": 2.2, "median_lifetime_ps": null, "percent_of_heat_capacity_that_carries_half_the_heat": null}, "frequency_below_which_heat_is_carried_cm-1": {"50%": 64, "90%": 349}, "percent_of_heat_by_frequency_cm-1": {"0 to 100": 70, "100 to 200": 14, "200 to 300": 6, "300 to 400": 2, "400 to 500": 0, "500 to 600": 3, "600 to 700": 0, "700 to 800": 0, "over 800": 5}, "percent_of_heat_by_branch": {"1": 15, "2": 22, "3": 19, "4": 7, "5": 5, "6": 3, "7 to 66": 29}, "modes_that_carry_the_most_heat": [{"branch": 3, "at": "q = (1/7, 0, 0)", "equivalent_wavevectors": 2, "frequency_cm-1": 38, "speed_km_per_s": 5.2, "lifetime_ps": null, "percent_of_heat": null}, {"branch": 2, "at": "q = (0, 1/9, 1/5)", "equivalent_wavevectors": 4, "frequency_cm-1": 34, "speed_km_per_s": 4.1, "lifetime_ps": null, "percent_of_heat": null}, {"branch": 2, "at": "q = (1/7, 1/9, 0)", "equivalent_wavevectors": 4, "frequency_cm-1": 26, "speed_km_per_s": 2.5, "lifetime_ps": null, "percent_of_heat": null}, {"branch": 3, "at": "q = (0, 1/9, 0)", "equivalent_wavevectors": 2, "frequency_cm-1": 28, "speed_km_per_s": 4.2, "lifetime_ps": null, "percent_of_heat": null}, {"branch": 1, "at": "q = (0, 1/9, 0)", "equivalent_wavevectors": 2, "frequency_cm-1": 15, "speed_km_per_s": 2.4, "lifetime_ps": null, "percent_of_heat": null}, {"branch": 2, "at": "q = (0, 0, 1/5)", "equivalent_wavevectors": 2, "frequency_cm-1": 19, "speed_km_per_s": 2.3, "lifetime_ps": null, "percent_of_heat": null}, {"branch": 3, "at": "q = (1/7, 1/9, 0)", "equivalent_wavevectors": 4, "frequency_cm-1": 52, "speed_km_per_s": 4.6, "lifetime_ps": null, "percent_of_heat": null}, {"branch": 3, "at": "q = (1/7, 1/9, −1/5)", "equivalent_wavevectors": 4, "frequency_cm-1": 59, "speed_km_per_s": 4.3, "lifetime_ps": null, "percent_of_heat": null}], "heat_capacity_weighted_anharmonic_linewidth_percent_of_frequency": 4.0, "cubic_forces_at_classical_thermal_displacements_percent_of_harmonic": 13, "four_phonon_percent_of_heat_carrying_phonons_scattering": 10, "tunnelling_percent_of_conductivity": 33}, "structure": {"cell": {"a": 7.081, "b": 5.326, "c": 8.679, "beta": 110.75}, "sites": [["Na", "2a", 0.1647, 0, 0.0526], ["Y", "2a", 0.2069, 0.5043, 0.7518], ["P", "2a", 0.1262, 0.5266, 0.3141], ["P", "2a", 0.4498, 0.478, 0.1887], ["O", "2a", 0.0233, 0.7451, 0.2018], ["O", "2a", 0.035, 0.2798, 0.2326], ["O", "2a", 0.1264, 0.5599, 0.4865], ["O", "2a", 0.2872, 0.5614, 0.0288], ["O", "2a", 0.3581, 0.1304, 0.7675], ["O", "2a", 0.3599, 0.5322, 0.3321], ["O", "2a", 0.4888, 0.1965, 0.1903]], "relaxed_in": "r²SCAN", "starting_structure": "a measured one from the Crystallography Open Database"}, "ground_state": {"method": "r²SCAN", "program": "dft", "energy_above_hull_meV_per_atom": 21, "magnetic_order": "none"}, "notes_on_the_results": {"notes": ["The isotopes' scattering is by Tamura's formula, with each atom's density of modes from our own sum over 15,151 wavevectors, in place of phono3py's widths.", "The four-phonon rates are our own sum of the golden rule. Beside the quartic constants, their amplitude has the cubic ones in second order, which cancel much of the quartic term where stiff bonds swing.", "Resonances, which the three-phonon rates already count, are subtracted from the four-phonon ones, and a rate that then falls below zero is set to zero.", "The direction of the lowest principal value lies 9° from the normal to a and b.", "In a piezoelectric crystal single modes' lifetimes are sensitive to the dynamical quadrupoles, which are left out. So the listed modes have no lifetimes or shares of the heat, and only the speed is given for the carriers.", "The conductivity would be 7% higher without four-phonon scattering, and unchanged in the relaxation-time approximation.", "Our own correction for the longest sound waves, which phono3py's mesh samples poorly, gives 8% of the conductivity.", "The grains' walls are taken to scatter every phonon. The conductivity in grains includes 0.42 W/(m K) of tunnelling, which was calculated again with the walls' scattering added to the modes' widths. The values by axis within one grain include tunnelling.", "Tunnelling isn't calculated again for the mean values without four-phonon scattering and with one isotope of each element, but is held at 0.42 W/(m K).", "By the fitted force constants, the lowest optical mode at Γ is 55 cm⁻¹, moving the atoms mostly along b, with 49% of its kinetic energy on O (14% on O1 and 14% on O2), 33% on Y and 16% on P; and the lowest mode of the waves that double the cell, at q = (0, 0, 1/2), is 28 cm⁻¹, moving the atoms mostly along b, with 38% of its kinetic energy on O, 34% on Y and 18% on P. Under 40 cm⁻¹ the fit can be off by tens of cm⁻¹, and can hide a weak instability. A mode can be low because its atoms are heavy, so these shares needn't show which atom is held most loosely.", "A separate calculation of its harmonic spectrum, by frozen waves, found no imaginary mode at its own wavevectors."]}, "run_times": {"this_property": ["Drawing of randomly displaced supercells: 5 s on 4 vCPUs (AMD EPYC).", "r²SCAN single point, 126 runs: from 7 s (66 atoms, 6 k-points) to 23 s (110 atoms, 6 k-points) on 16 vCPUs (AMD EPYC), summing to 24 min.", "r²SCAN single point, 20 runs: from 18 s (88 atoms, 2 k-points) to 21 s (66 atoms, 4 k-points) on 4 vCPUs (AMD EPYC), summing to 6.8 min.", "r²SCAN DFPT permittivity and Born charges with their ground state (22 atoms, 36 k-points, further k-points of its own for the field's response): 62 s on 4 vCPUs (Intel Xeon Platinum 8488C).", "phono3py and our own script, phonon Boltzmann transport with three-phonon scattering and randomly sampled four-phonon processes, after a fit of force constants to given forces (22 atoms, 315 three-phonon q-points): 25 min on 16 vCPUs (AMD EPYC).", "Together these used 14 vCPU-hours."]}}